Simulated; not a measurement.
{"step": "Mo(C6H6)* → Mo* + C6H6*", "abbreviations": {"C6H6": "benzene, C6H6"}, "face": "tetragonal MoSi₂(112)", "about": "Part of a network of reactions for the thermal atomic layer deposition of MoSi2 on itself. The slab was cut from the crystal at rev-vdW-DF2's lattice (a = 3.215, c = 7.867 Å), and is 8.3 Å thick, with its lowest 57% of atoms held and Si outermost. In rev-vdW-DF2 it had the lowest surface energy of 19 endings of 9 low-index faces that aren't polar, each in its smallest cell, at chemical potentials midway between those of the film's equilibria with its two neighbouring solids. In rev-vdW-DF2's tests of this slab with Cl, CO and an adatom, a finer k-mesh than the energies' moved an energy of adsorption by up to 0.02 eV (1.8%), a wider cell (where the site was the same) by 0.03 eV (2.3%), and more held layers by 0.09 eV (7.4%), where the percentages are of those energies' mean size. Its outer atoms shift off their symmetric places, in patterns that lie within 0.02 eV a cell of one another. The film is taken to be this form of the crystal, though it may grow in another, or be amorphous.", "method": "Plane-wave PAW DFT in our DFT code. rev-vdW-DF2 made the structures and vibrations, from starts that learned potentials proposed, and r²SCAN+rVV10, optB88-vdW and RPBE are single points on those structures. optB88-vdW is close kin to rev-vdW-DF2, so their agreement shows little, and RPBE has no dispersion, so it binds large fragments too weakly. A star marks what is adsorbed. Each fragment is alone in its cell on a clean face, where a film that grows is crowded and rough. Energies are electronic, with no zero-point energy unless they say so. The slab is Mo24Si60, with its lowest 48 atoms held, in a cell of 1.24 nm² by 25 Å, with a dipole correction. Its k-mesh is 2×2 shifted for structures and 3×3 for energies, which are extrapolated from a Gaussian smearing of 0.2 eV. Each energy had a search for lower electronic states. rev-vdW-DF2's also tested for a magnet, and the other methods have spin only where it found one. Wavenumbers are with the slab held still, so by the reduced mass the stretch of a bond to one of its atoms is too low, by up to about half where that atom is much the lighter. Reactants and products are each at their lowest found, and apart, from runs that aren't among those timed here. Atoms count as bonded within 1.22 times the sum of their covalent radii plus 0.1 Å, and hollows of different stacking aren't told apart.", "search": "The learned potential PET-MAD began 64 scans, and refined the lowest. Another learned potential climbed from 32 copies of the lowest tops. DFT tried 2 of the lowest paths, and a lower one may exist. Moves between sites and conformers are taken to be faster than the step. One calculator jumped between all these structures, which is the likely cause of any warning on its trajectory's energy.", "known_errors": ["Against 15 barriers of small molecules on Ru, Rh, Ir and NiAl, derived from measurements (three are those of functionals that match molecular beams, one of them RPBE), the mean absolute error was 0.41 eV (46% of the mean size) in rev-vdW-DF2, 0.50 (55%) in r²SCAN+rVV10, 0.35 (39%) in optB88-vdW and 0.16 (18%) in RPBE. On average rev-vdW-DF2 put the 7 from the gas 0.56 eV (77%) too low, the 5 splittings on the surface 0.29 eV (31%) too low and the 3 recombinations 0.28 eV (22%) too high. In rev-vdW-DF2, 29 differences between them of over 0.2 eV (0.87 on average) were 58% off, and 86% had the right sign. So rev-vdW-DF2 missed our pass mark (0.2 eV and 25%, with differences under 50% off and 85% right in sign). RPBE met it. Trends between faces are barely tested. No measured case had a halogen, a precursor or a large ligand, or was on Mo or a silicide.", "In all 26 whole reactions that were checked against tabulated enthalpies (of metal halides, carbonyls and RuO₄), all four methods put the way from the gaseous precursor to the film too far uphill, by a mean 1.6 to 1.9 eV a molecule (47% to 57% of the mean size). Their spread doesn't show this error, and how it's shared among the steps is unknown.", "A random 162 steps were searched again on PET-MAD alone, about three times as hard and from another seed. In rev-vdW-DF2 its top was over 0.1 eV lower (about 14% of a typical barrier) in 24, and that much higher in 11. Only 10 of the lower ones were converged saddles that lead to the products, and those were at most 0.5 eV lower.", "As a test of the program alone, VASP made r²SCAN+rVV10 single points on the same structures for 1099 steps of smaller fragments without spin. Its barriers differed from our DFT code's by a mean 0.004 eV (0.6% of their mean size), and by at most 0.03."], "outcome": "On the lowest proposed path DFT couldn't converge this step's saddle, so the barrier is only an estimate, which may be too high or too low. The top is no stationary point: DFT relaxed it with its reacting coordinates held where PET-MAD's path was highest, and with springs on any other bond within the adsorbate that was about to part. Its distances from the slab were held too, as a first relaxation slid away from that point or was otherwise unsound. ", "reaction_energy_eV": {"rev-vdW-DF2": 1.73, "r²SCAN+rVV10": 1.85, "optB88-vdW": 1.58, "RPBE": 1.64, "range": "0.27 eV, 16% of their mean size (0.27 eV without RPBE)", "signs": "agree"}, "in_rev-vdW-DF2": {"apart": {"Mo(C6H6)*": "Mo to 2 Mo and 5 Si", "Mo*": "Mo to 2 Mo and 5 Si", "C6H6*": "C to 1 Si (×2)"}, "at_the_top": {"bonds_to_the_slab_Å": {"Mo1–Si(s)": [2.45, 2.45, 2.47, 2.48, 2.52], "Mo1–Mo(s)": [3.19, 3.19]}, "own_bonds_Å": {"C2–C4": 1.4, "C4–C6": 1.4, "C6–C8": 1.4, "C8–C10": 1.4, "C2–C12": 1.4, "C10–C12": 1.4}, "bader_charge_e": 0.03, "bader_charges_e": {"Mo1": 0.04, "C2": -0.02, "C4": -0.02, "C6": -0.03, "C8": -0.03, "C10": -0.02, "C12": -0.04}, "work_function_eV": {"clean": 4.58, "with_it": 4.24}, "d_band_centre_of_the_bonded_atoms_when_clean_eV": -0.28, "largest_move_of_a_slab_atom_Å": 0.32, "wavenumbers_cm-1": "17 32 43 68 93 101 163 177 211 393 398 600 601 669 697 828 838 948 952 980 986 997 1030 1035 1143 1160 1165 1337 1339 1464 1466 1575 1580 3060 3067 3073 3082 3086 3093", "structure_Å": "Mo1 0.00 0.00 0.69; C2 5.34 1.70 3.37; H3 5.95 0.82 3.58; C4 5.94 2.95 3.27; H5 7.01 3.06 3.43; C6 5.16 4.08 2.98; H7 5.63 5.06 2.90; C8 3.79 3.94 2.76; H9 3.18 4.82 2.52; C10 3.18 2.69 2.89; H11 2.10 2.59 2.75; C12 3.96 1.57 3.18; H13 3.49 0.58 3.28; Si(s) 0.02 0.03 -1.76; Mo(s) -0.78 2.47 -1.16; Mo(s) 2.48 -0.77 -1.16; Si(s) -1.57 -1.58 -0.49; Si(s) 1.59 1.59 -0.37; Si(s) -2.24 0.81 0.11; Si(s) 0.82 -2.26 0.11"}}, "run_times": ["a search for a fragment's poses with the learned potential PET-MAD (97 atoms): 752 s on 16 vCPUs (AMD EPYC).", "a search for a step's saddles with the learned potential PET-MAD (97 atoms): 1,965 s on 16 vCPUs (AMD EPYC).", "rev-vdW-DF2 search for a saddle and its ends in our DFT code, with the learned potential PET-MAD choosing the steps (97 atoms): 1,668 s on 16 vCPUs (AMD EPYC).", "rev-vdW-DF2 relaxation of a slab in our DFT code (84 atoms): 23 s on 16 vCPUs (AMD EPYC).", "rev-vdW-DF2 single point on a slab in our DFT code, with a search for lower electronic states, 3 runs (84 to 97 atoms): 16 to 370 s each on 16 vCPUs (AMD EPYC).", "r²SCAN+rVV10 single point on a slab in our DFT code, with a search for lower electronic states, 2 runs (84 to 97 atoms): 92 to 165 s each on 16 vCPUs (AMD EPYC).", "optB88-vdW single point on a slab in our DFT code, with a search for lower electronic states, 2 runs (84 to 97 atoms): 29 to 55 s each on 16 vCPUs (AMD EPYC).", "RPBE single point on a slab in our DFT code, with a search for lower electronic states, 2 runs (84 to 97 atoms): 41 to 47 s each on 16 vCPUs (AMD EPYC).", "searches for saddles and their ends with a learned potential, and not DFT (97 atoms): 42 s on one shared H100.", "rev-vdW-DF2 relaxation of a held top in our DFT code, with the learned potential PET-MAD choosing the steps (97 atoms): 85 s on 16 vCPUs (AMD EPYC).", "rev-vdW-DF2 force constants of an adsorbate by finite differences in our DFT code, 3 runs (97 atoms): 405 to 543 s each on 16 vCPUs (AMD EPYC)."]}